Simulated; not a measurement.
{"formula": "C14H12N2O4", "space_group": "P-1", "property": "Bader charges", "method": {"name": "r²SCAN+rVV10, with Bader's analysis of the density", "program": "our DFT code", "known_error": "In our tests on over 100 crystals, our DFT code's and VASP's mean charges of an element differed by 0.01 e in the median, and by about 0.3 e at most, in perchlorates, where our DFT code's match a calculation with all the electrons."}, "notes": ["Sites are numbered by element in the order of the structure's list, and are given only where an element's atoms differ by 0.05 e or more.", "A Bader charge is not an oxidation state: in a salt it's usually smaller, and in an alloy it also counts how the atoms share the space.", "Our own script averages the atoms' charges, and gives any maximum of the density on a bond between two like atoms of a non-metal or metalloid to those atoms.", "The remaining notes are on the crystal's structure and ground state.", "In a crystal of molecules, the gap in r²SCAN+rVV10 was typically 35 to 45% narrower than by G₀W₀ in our tests."], "structure": {"cell": {"a": 3.69, "b": 7.848, "c": 10.603, "alpha": 73.91, "beta": 86.92, "gamma": 80.39}, "sites": [["C", "2i", -0.014, 0.4549, 0.2185], ["C", "2i", 0.0593, 0.6917, 0.675], ["C", "2i", 0.1057, 0.2105, 0.8777], ["C", "2i", 0.112, 0.1216, 0.3263], ["C", "2i", 0.1632, 0.3736, 0.7729], ["C", "2i", 0.3596, 0.353, 0.6614], ["C", "2i", 0.3972, 0.5069, 0.5608], ["H", "2i", 0.0962, 0.9651, 0.6642], ["H", "2i", 0.1546, 0.8805, 0.9646], ["H", "2i", 0.1415, 0.4355, 0.1327], ["H", "2i", 0.2733, 0.1177, 0.2378], ["H", "2i", 0.2898, 0.0643, 0.4117], ["H", "2i", 0.4775, 0.2218, 0.6512], ["O", "2i", 0.1126, 0.7606, 0.026], ["O", "2i", 0.2506, 0.0597, 0.8716], ["N", "2i", 0.2483, 0.6717, 0.5675]], "relaxed_in": "r²SCAN+rVV10", "starting_structure": "a measured one from the Crystallography Open Database"}, "values": {"mean_charges_e": {"C": 0.39, "H": 0.17, "O": -1.24, "N": -1.28}, "charges_of_unlike_sites_e": {"C1": -0.02, "C2": 0.59, "C3": 1.66, "C4": -0.02, "C5": -0.02, "C6": -0.01, "C7": 0.58, "H1": 0.05, "H2": 0.66, "H3": 0.09, "H4": 0.04, "H5": 0.05, "H6": 0.12}, "mean_basin_volumes_Å3": {"C": 8.8, "H": 5.5, "O": 16.9, "N": 15.1}}, "ground_state": {"method": "r²SCAN+rVV10", "program": "our DFT code", "energy_above_hull_meV_per_atom": 181, "magnetic_order": "none"}, "notes_on_the_results": {"notes": ["The remaining notes are on the crystal's structure and ground state.", "Its volume ends 6% smaller than in the measured structure from which it began. The calculation leaves out thermal and zero-point expansion."]}, "run_times": {"this_property": ["Our DFT code, r²SCAN+rVV10 single point with Bader charges (32 atoms, 150 k-points): 10 s on 16 vCPUs (AMD EPYC)."]}}